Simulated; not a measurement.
{"formula": "YbBr2", "space_group": "Pbca", "property": "lattice thermal conductivity", "of": {"temperature_K": 300}, "method": {"name": "the phonons' Boltzmann equation with three-phonon, four-phonon and isotope scattering, and wave-like tunnelling between branches, on forces from r²SCAN+rVV10", "program": "The DFT code, phono3py 4.13 and FourPhonon 1.3, with our own scripts for the force constants", "known_error": "In our test of r²SCAN near 300 K on 44 crystals that are bonded in three dimensions, it lay typically 13% above single crystals' measured values and 50% above polycrystals', and one in ten was off by a factor of 2."}, "notes": ["The conductivity is a mean over directions, for the perfect lattice as it is at 0 K, whether or not that survives to this temperature.", "The force constants were fitted to the forces in 58 randomly displaced supercells, with Born charges found by perturbation theory with r²SCAN.", "The strongest bonds set the cubic forces' share, which says little of a loosely held atom.", "The carriers' medians are weighted by the heat that each mode carries, and that of the free path needn't be the product of the other two. These medians follow whichever modes still carry the heat, so more scattering can raise them.", "Branches are counted from the lowest at each wavevector.", "The phonons' mesh has 245 wavevectors, and a listed mode's share of the heat is that of all its equivalent wavevectors together. The modes nearest Γ also stand for the longer waves that the mesh misses, so their shares, and those of the lowest frequencies, depend on the mesh.", "Tunnelling between branches is in the conductivity, and is left out of the shares of the heat and of the medians.", "An element's sites are numbered in the order in which the structure lists them.", "Wavevectors q are in the reciprocal axes of the conventional cell.", "The values leave out spin–orbit coupling.", "The remaining notes are on the crystal's structure and ground state.", "A real form can lie above another if it is made at high pressure or temperature. DFT can also misrank two forms, as r²SCAN puts rutile above anatase, and hcp Co above bcc.", "r²SCAN binds trivalent Yb too weakly, by about 0.6 eV for each Yb atom beyond its usual error, and divalent YbCl₂ by 0.4, in our tests against measurement.", "r²SCAN puts ytterbium's filled 4f states too high, so the real gap may be much wider than r²SCAN's.", "With spin–orbit coupling a gap in r²SCAN+rVV10 is usually too narrow, so it needn't be nearer the real one than the gap without."], "caution": "The crystal's structure or ground state is in some doubt; see the notes after the results.", "structure": {"cell": {"a": 6.985, "b": 13.496, "c": 7.279}, "sites": [["Yb", "8c", 0.223, 0.1097, 0.0517], ["Br", "8c", 0.0068, 0.0346, 0.7316], ["Br", "8c", 0.1615, 0.7039, 0.3918]], "relaxed_in": "r²SCAN+rVV10", "starting_structure": "a calculated one from the Materials Project"}, "values": {"conductivity_W_per_m_K": 0.92, "conductivity_by_axis_W_per_m_K": {"a": 1.1, "b": 0.68, "c": 1.0}, "isotopically_pure_conductivity_W_per_m_K": 0.93, "conductivity_in_100_nm_grains_W_per_m_K": 0.77, "conductivity_by_axis_within_one_100_nm_grain_W_per_m_K": {"a": 0.92, "b": 0.55, "c": 0.86}, "frequency_below_which_heat_is_carried_in_100_nm_grains_cm-1": {"50%": 32, "90%": 98}, "percent_of_heat_by_the_lowest_three_branches_in_100_nm_grains": 53, "lattice_thermal_diffusivity_mm2_per_s": 0.65, "isochoric_heat_capacity_MJ_per_m3_K": 1.42, "heat_carriers": {"median_free_path_nm": 14, "median_speed_km_per_s": 1.4, "median_lifetime_ps": 9.7, "percent_of_heat_capacity_that_carries_half_the_heat": 1.1}, "frequency_below_which_heat_is_carried_cm-1": {"50%": 28, "90%": 87}, "percent_of_heat_by_frequency_cm-1": {"0 to 20": 26, "20 to 40": 44, "40 to 60": 12, "60 to 80": 7, "80 to 100": 4, "100 to 120": 3, "over 120": 4}, "percent_of_heat_by_branch": {"1": 20, "2": 19, "3": 21, "4": 5, "5": 5, "6": 2, "7 to 72": 27}, "modes_that_carry_the_most_heat": [{"branch": 3, "at": "q = (0, 0, 1/7)", "equivalent_wavevectors": 2, "frequency_cm-1": 22, "speed_km_per_s": 3.2, "lifetime_ps": 28, "percent_of_heat": 4.0}, {"branch": 3, "at": "q = (0, 1/5, 0)", "equivalent_wavevectors": 2, "frequency_cm-1": 13, "speed_km_per_s": 2.5, "lifetime_ps": 56, "percent_of_heat": 3.1}, {"branch": 3, "at": "q = (1/7, 0, 0)", "equivalent_wavevectors": 2, "frequency_cm-1": 20, "speed_km_per_s": 2.9, "lifetime_ps": 23, "percent_of_heat": 2.7}, {"branch": 3, "at": "q = (1/7, 1/5, 0)", "equivalent_wavevectors": 4, "frequency_cm-1": 23, "speed_km_per_s": 2.5, "lifetime_ps": 18, "percent_of_heat": 2.4}, {"branch": 3, "at": "q = (0, 1/5, 1/7)", "equivalent_wavevectors": 4, "frequency_cm-1": 26, "speed_km_per_s": 2.8, "lifetime_ps": 13, "percent_of_heat": 2.2}, {"branch": 3, "at": "q = (1/7, 0, 1/7)", "equivalent_wavevectors": 4, "frequency_cm-1": 28, "speed_km_per_s": 2.8, "lifetime_ps": 13, "percent_of_heat": 2.2}, {"branch": 2, "at": "q = (1/7, 1/5, 1/7)", "equivalent_wavevectors": 8, "frequency_cm-1": 19, "speed_km_per_s": 1.6, "lifetime_ps": 20, "percent_of_heat": 2.1}, {"branch": 1, "at": "q = (1/7, 1/5, 0)", "equivalent_wavevectors": 4, "frequency_cm-1": 13, "speed_km_per_s": 1.5, "lifetime_ps": 38, "percent_of_heat": 2.0}], "heat_capacity_weighted_anharmonic_linewidth_percent_of_frequency": 3.4, "cubic_forces_at_classical_thermal_displacements_percent_of_harmonic": 23, "four_phonon_percent_of_heat_carrying_phonons_scattering": 7, "tunnelling_percent_of_conductivity": 20}, "ground_state": {"method": "r²SCAN+rVV10", "program": "dft", "energy_above_hull_meV_per_atom": 11, "magnetic_order": "none"}, "notes_on_the_results": {"notes": ["The conductivity would be 6% higher without four-phonon scattering, and unchanged in the relaxation-time approximation.", "Our own correction for the longest sound waves, which phono3py's mesh samples poorly, gives 11% of the conductivity.", "The grains' walls are taken to scatter every phonon. The conductivity in grains includes 0.19 W/(m K) of tunnelling, which was calculated again with the walls' scattering added to the modes' widths. The values by axis within one grain include tunnelling.", "Tunnelling isn't calculated again for the mean values without four-phonon scattering and with one isotope of each element, but is held at 0.19 W/(m K).", "By the fitted force constants, the lowest optical mode at Γ is 30 cm⁻¹, moving the atoms mostly along a, with 60% of its kinetic energy on Yb and 40% on Br (31% on Br1); and the lowest mode of the waves that double the cell, at q = (0, 1/2, 0), is 17 cm⁻¹, moving the atoms mostly along a, with 54% of its kinetic energy on Yb and 46% on Br (23% on Br1 and 23% on Br2). Under 40 cm⁻¹ the fit can be off by tens of cm⁻¹, and can hide a weak instability. A mode can be low because its atoms are heavy, so these shares needn't show which atom is held most loosely.", "A separate calculation of its harmonic spectrum, by frozen waves, found no imaginary mode at its own wavevectors.", "The remaining notes are on the crystal's structure and ground state.", "The crystal lies 11 meV per atom above another structure of this formula, one built by analogy with a form of YbI₂, in space group P-3m1.", "The ground state's band edges weren't searched for again with spin–orbit coupling, so its gap with that may be too wide."]}, "run_times": {"this_property": ["Drawing of randomly displaced supercells: 2 s on 4 vCPUs (AMD EPYC).", "r²SCAN+rVV10 single point, 62 runs: from 17 s (72 atoms, 4 k-points) to 3.0 min (120 atoms, 8 k-points) on 16 vCPUs, summing to 72 min.", "r²SCAN DFPT permittivity and Born charges with their ground state (24 atoms, 36 k-points, 144-point k-mesh for the field's response in a reduced basis): 7.0 min on 16 vCPUs (AMD EPYC).", "phono3py and FourPhonon, phonon Boltzmann transport with three-phonon scattering and randomly sampled four-phonon processes, after a fit of force constants to given forces (24 atoms, 245 three-phonon q-points): 6.8 min on 16 vCPUs (AMD EPYC).", "Together these used 23 vCPU-hours."]}}